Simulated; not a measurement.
{"series": "Capture at the levels of v_Ga in zinc-blende GaSb", "what_changes": "the charge", "about": "These values are gathered from the members' own records, and the series may have further members that aren't given here. A pair of members is compared in the methods that have both. The methods disagree on it if two put it in opposite orders, each by more than any stated margin, and it's otherwise too close to tell if one is within that margin. Signs are counted likewise. A percentage is null where the mean size is within the margin. Agreement between methods doesn't show that they're right.", "quantities": [{"quantity": "the level above the valence band, in eV", "methods_and_checks": ["DFT, in supercells of 120 to 224 sites, with the screened hybrid HSE06, r²SCAN with 1/ε∞ of exact exchange (DD-r²SCAN), the middle-range hybrid HISS and plain r²SCAN. Each has its own band edges and its own curves, along the line between the two charges' minima. A small v is a vacancy. HSE06's levels passed their lab check, missing 55 measured ones, mostly in Si, Ge and GaN, by 0.13 eV on average (10% of the gap), while HISS's and r²SCAN's failed it. HSE06's differences within a host missed by 0.14 eV, nearly their own mean size, its only three in oxides were about 0.4 eV too shallow, and no gate oxide or silicon nitride was checked."], "members": [{"member": "(-1/-2)", "note": "Its own record has further notes.", "HSE06": 0.3, "DD-r²SCAN": 0.32, "HISS": 0.39}, {"member": "(-2/-3)", "HSE06": 0.45, "HISS": 0.57, "r²SCAN": 0.36}]}, {"quantity": "the mean of the two charges' relaxation energies, in eV", "methods_and_checks": ["DFT, in supercells of 120 to 224 sites, with the screened hybrid HSE06, r²SCAN with 1/ε∞ of exact exchange (DD-r²SCAN), the middle-range hybrid HISS and plain r²SCAN. Each has its own band edges and its own curves, along the line between the two charges' minima. A small v is a vacancy. These missed their lab check: 20 in HSE06, mostly in GaN, were too large by 0.17 eV on average (53% of their mean), as an offset and not a factor, though changes within a host were good to 28%."], "members": [{"member": "(-1/-2)", "note": "Its own record has further notes.", "HSE06": 0.07, "DD-r²SCAN": 0.06}, {"member": "(-2/-3)", "HSE06": 0.07, "DD-r²SCAN": 0.06, "HISS": 0.13, "r²SCAN": 0.04}]}, {"quantity": "the classical barrier to capturing an electron, in eV, where the level is in the gap and the curves give one under 2.5", "methods_and_checks": ["DFT, in supercells of 120 to 224 sites, with the screened hybrid HSE06, r²SCAN with 1/ε∞ of exact exchange (DD-r²SCAN), the middle-range hybrid HISS and plain r²SCAN. Each has its own band edges and its own curves, along the line between the two charges' minima. A small v is a vacancy. These missed their lab check: half of 16 in HSE06 were 0.12 to 2.3 eV where the measured activation energy is under 0.09, so a high one doesn't show that the real capture is slow."], "members": [{"member": "(-1/-2)", "note": "Its own record has further notes. HSE06's, DD-r²SCAN's and HISS's rest on an extended curve."}, {"member": "(-2/-3)", "DD-r²SCAN": 0.06, "r²SCAN": 0.0}]}, {"quantity": "the classical barrier to capturing a hole, in eV, where the level is in the gap and the curves give one under 2.5", "methods_and_checks": ["DFT, in supercells of 120 to 224 sites, with the screened hybrid HSE06, r²SCAN with 1/ε∞ of exact exchange (DD-r²SCAN), the middle-range hybrid HISS and plain r²SCAN. Each has its own band edges and its own curves, along the line between the two charges' minima. A small v is a vacancy. These missed their lab check: half of 16 in HSE06 were 0.12 to 2.3 eV where the measured activation energy is under 0.09, so a high one doesn't show that the real capture is slow."], "members": [{"member": "(-1/-2)", "note": "Its own record has further notes. HSE06's, DD-r²SCAN's and HISS's rest on an extended curve."}, {"member": "(-2/-3)", "note": "HSE06's, DD-r²SCAN's, HISS's and r²SCAN's rest on an extended curve."}]}]}